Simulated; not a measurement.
{"formula": "Cs2TlCd2Br7", "space_group": "I4/mmm", "property": "spin–orbit splittings at the band edges", "method": {"name": "r²SCAN with spin–orbit coupling", "program": "dft", "known_error": "In our tests on 11 semiconductors with no atom heavier than tellurium, r²SCAN's split-off energies were typically 5% under the measured ones (in Carrier and Wei, arXiv:cond-mat/0403409), while its gaps are usually too narrow, and its spin splittings have had only one test against measurement (Sakano et al., arXiv:1205.3005)."}, "notes": ["The bands, and so the gap, were made self-consistent with spin–orbit coupling, with no atom moved.", "The crystal has an inversion, which with time reversal keeps every level twofold, so no band's spins are split.", "Coordinates of k are in the reciprocal axes of the conventional cell.", "The remaining notes are on the crystal's structure and ground state.", "Without spin–orbit coupling, the gap in r²SCAN+rVV10 of a halide of Tl or Pb is typically about 10% too narrow."], "values": {"r²SCAN_gap_without_the_coupling_eV": 2.16, "r²SCAN_gap_with_the_coupling_eV": 2.09, "valence_top_at": "near k = (0.5, 0.37, 0.04)", "conduction_bottom_at": "Γ", "valence_spin_splitting_meV": 0, "valence_spin_splitting_coefficient_α_eV_Å": 0, "conduction_spin_splitting_meV": 0, "conduction_spin_splitting_coefficient_α_eV_Å": 0}, "structure": {"cell": {"a": 5.463, "c": 28.105}, "sites": [["Cs", "4e", 0, 0, 0.1781], ["Tl", "2a", 0, 0, 0], ["Cd", "4e", 0, 0, 0.4016], ["Br", "2b", 0, 0, 0.5], ["Br", "4e", 0, 0, 0.3055], ["Br", "8g", 0, 0.5, 0.0896]], "relaxed_in": "r²SCAN+rVV10", "starting_structure": "a calculated one from the Alexandria database"}, "ground_state": {"method": "r²SCAN+rVV10", "program": "dft", "energy_above_hull_meV_per_atom": 43, "magnetic_order": "none"}, "notes_on_the_results": {"notes": ["Without the coupling, neither edge is a threefold level that lies clear of the other bands, so no split-off energy is given."]}, "run_times": {"this_property": ["r²SCAN single point, 2 runs (12 atoms): 9 s (25 k-points) and 13 s (100 k-points) on 4 vCPUs (Intel Xeon).", "r²SCAN single point with band energies, 2 runs (12 atoms, 25 k-points): 17 s (bands at 30 k-points) and 17 s (bands at 10 k-points) on 4 vCPUs (Intel Xeon).", "r²SCAN+SOC single point with band energies (12 atoms, 25 k-points, with a search for the band edges over many further k-points): 14 s on 16 vCPUs (Intel Xeon).", "Together these used 7.5 vCPU-minutes."]}}